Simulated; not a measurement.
{"material": "amorphous Al₀.₇Si₀.₃O₁.₆₅ on GaN", "family": "amorphous insulators on GaN and silicon carbide", "design": {"channel": "GaN", "host": "Al", "guest": "Si", "share": 0.3, "nitrogen": 0}, "what": "one cell of amorphous Al₀.₇Si₀.₃O₁.₆₅", "formula": "Al32O76Si14", "method": "Quenched from the melt with the learned potential PET-MAD, which also gave the vibrations, and relaxed with its cell in r²SCAN (our DFT code). The gap with vibrations is from one snapshot, so its difference from the gap at rest is noisy. A gap is at Γ. It passes over one filled level for every 20 anions, and up to as many empty ones that are spread over fewer than ten atoms. Our DFT code is version 0.2.0, and VASP is version 6.6.1, in our patched build r10. PET-MAD gives forces in two ways, as the gradient of its energy and by a quicker direct prediction, which needn't agree with it. This cell was quenched with the gradient, and the glasses in the method's own check against measurements with the direct forces. The optical permittivity is from r²SCAN in VASP.", "check_against_measurements": {"summary": "Barriers for holes were compared with 18 photoemission values from three groups, mostly of simple oxides on GaN. A change of insulator within one group's values was 0.63 eV off, against 1.03 eV for predicting no change, but among the metal oxides alone it was hardly better than predicting no change. Barriers for electrons failed the same check (1.6 eV off, no better than no change), and oxynitrides, the interface's own dipole and the other properties are unchecked.", "properties": {"barrier for holes": {"bar": "missed, with an error in a change of 0.63 eV, where 0.5 was allowed and predicting no change gives 1.03", "least_change_taken_as_resolved": "0.65 eV"}}, "failed": {"barrier for electrons": "an error in a change of 1.63 eV, against a bar of 0.50 and 1.60 for predicting no change"}}, "known_limit": "Against 12 measured cases on GaN and SiC, ten of this method's conduction edges were within about 0.8 eV, as often high as low. MgO's was about 3 eV too low, and that of an oxide of Al and Ti 1.5 eV too high. So a change in the barrier for electrons between insulators was no better than predicting none.", "caveats": ["By our own rule, a cell is partly crystallised if its cations' strongest Bragg peak is over half a perfect crystal's. Glassy ones have 0.15 to 0.4 of it, and some lie between.", "The hybrid's gaps of these glasses can miss those of real films by about 2 eV either way. Silica's is 9.9 eV against a measured 8.9 (Afanas'ev and Stesmans, 2000), and MgO's barriers on GaN are 2.3 eV for holes and 0.1 for electrons, against a measured 1.2 and 2.8 (Supardan and colleagues, 2019)."], "quench_ps": 14.1, "partly_crystallised": false, "density_g_cm3": 2.536, "optical_permittivity_zz": 2.393, "gap_ev": {"r2scan": 4.45, "hse06": 5.548, "dielectric_dependent_pbe0": 7.998, "dielectric_dependent_pbe0_with_vibrations": 7.659}, "cations": {"Al": {"anions_around": 4.156, "median_bond_angstrom": 1.778}, "Si": {"anions_around": 4.0, "median_bond_angstrom": 1.618}}, "largest_force_left_ev_angstrom": 0.02, "structure_from_learned_potential": {"lattice_angstrom": [[11.776, 0.0, 0.0], [0.0, 11.776, 0.0], [0.0, 0.0, 11.776]], "sites_fractional": [["O", 0.2786, 0.4544, 0.1216], ["O", 0.2098, 0.3904, 0.5677], ["O", 0.404, 0.4753, 0.4491], ["O", 0.623, 0.4394, 0.3072], ["Al", 0.553, 0.4891, 0.4339], ["O", 0.4858, 0.6961, 0.9881], ["Al", 0.1979, 0.2407, 0.6118], ["O", 0.7769, 0.0879, 0.8501], ["Al", 0.3683, 0.22, 0.7973], ["O", 0.5667, 0.8395, 0.5008], ["O", 0.6638, 0.7916, 0.3014], ["O", 0.5753, 0.5259, 0.8071], ["Al", 0.8331, 0.7815, 0.8761], ["O", 0.2602, 0.8724, 0.0662], ["Al", 0.3591, 0.656, 0.9356], ["O", 0.2472, 0.0661, 0.9348], ["Al", 0.576, 0.3296, 0.2124], ["Al", 0.3685, 0.3948, 0.5789], ["Al", 0.1605, 0.0604, 0.8112], ["Al", 0.4289, 0.8732, 0.5357], ["Si", 0.6148, 0.7276, 0.0143], ["O", 0.0197, 0.3844, 0.4453], ["Si", 0.9545, 0.3357, 0.7246], ["Al", 0.0646, 0.0815, 0.4172], ["O", 0.9945, 0.0308, 0.1184], ["Al", 0.3221, 0.1217, 0.4663], ["Si", 0.8123, 0.3011, 0.1172], ["O", 0.1552, 0.5708, 0.4584], ["Al", 0.8626, 0.6275, 0.4489], ["O", 0.9876, 0.4676, 0.7473], ["O", 0.9393, 0.2688, 0.1369], ["Al", 0.2093, 0.2495, 0.2723], ["O", 0.7027, 0.7261, 0.9073], ["O", 0.3107, 0.7121, 0.802], ["O", 0.4186, 0.887, 0.6825], ["O", 0.2276, 0.1863, 0.7477], ["Si", 0.908, 0.5764, 0.7167], ["Al", 0.3771, 0.625, 0.4043], ["O", 0.3724, 0.9895, 0.471], ["O", 0.5354, 0.6372, 0.4053], ["O", 0.0998, 0.582, 0.2042], ["O", 0.3508, 0.2416, 0.5493], ["Si", 0.6951, 0.4688, 0.8164], ["Al", 0.184, 0.8024, 0.7759], ["O", 0.023, 0.071, 0.8579], ["O", 0.7752, 0.5209, 0.7033], ["O", 0.5003, 0.3698, 0.0998], ["O", 0.0823, 0.1709, 0.3003], ["O", 0.3793, 0.0876, 0.0976], ["O", 0.3138, 0.6245, 0.2716], ["O", 0.0613, 0.7802, 0.1153], ["Al", 0.2797, 0.1759, 0.0271], ["Si", 0.2327, 0.5723, 0.1737], ["O", 0.7488, 0.2629, 0.0072], ["O", 0.9355, 0.137, 0.4759], ["O", 0.162, 0.7132, 0.6489], ["O", 0.7137, 0.1397, 0.41], ["O", 0.6006, 0.4226, 0.5549], ["O", 0.911, 0.6804, 0.7993], ["Si", 0.4741, 0.9658, 0.78], ["Si", 0.6762, 0.136, 0.2814], ["Al", 0.3798, 0.4062, 0.0252], ["Si", 0.1697, 0.7788, 0.0318], ["O", 0.7983, 0.4774, 0.4469], ["Si", 0.7813, 0.557, 0.0497], ["O", 0.1204, 0.7816, 0.906], ["Al", 0.4396, 0.4801, 0.7807], ["O", 0.3729, 0.5389, 0.6601], ["O", 0.3218, 0.1588, 0.3164], ["O", 0.7071, 0.0266, 0.2116], ["O", 0.9132, 0.2786, 0.8362], ["O", 0.8426, 0.9237, 0.437], ["O", 0.89, 0.8807, 0.9812], ["O", 0.8335, 0.9035, 0.7803], ["O", 0.7729, 0.4947, 0.9271], ["O", 0.3454, 0.2792, 0.9432], ["Al", 0.3469, 0.9698, 0.003], ["Al", 0.0773, 0.6696, 0.5352], ["Al", 0.7702, 0.4883, 0.2973], ["Al", 0.9047, 0.9996, 0.8864], ["O", 0.4371, 0.9196, 0.9032], ["O", 0.9154, 0.8193, 0.2453], ["O", 0.1823, 0.9394, 0.7349], ["Al", 0.619, 0.9003, 0.213], ["Si", 0.6293, 0.7484, 0.424], ["O", 0.2458, 0.6578, 0.0483], ["Al", 0.0382, 0.1618, 0.1558], ["O", 0.0569, 0.9412, 0.3812], ["O", 0.4507, 0.1019, 0.7769], ["Al", 0.974, 0.6637, 0.1905], ["O", 0.6279, 0.845, 0.0784], ["O", 0.1721, 0.1334, 0.506], ["O", 0.5431, 0.1876, 0.2646], ["Al", 0.9582, 0.2761, 0.5185], ["Si", 0.148, 0.4337, 0.447], ["O", 0.7933, 0.4426, 0.1455], ["Al", 0.7431, 0.4269, 0.578], ["O", 0.666, 0.6161, 0.0911], ["O", 0.3547, 0.7292, 0.5164], ["Si", 0.7352, 0.998, 0.7454], ["O", 0.9447, 0.6047, 0.5851], ["O", 0.6919, 0.3349, 0.7901], ["O", 0.4897, 0.9545, 0.2547], ["O", 0.3725, 0.507, 0.9116], ["Al", 0.4286, 0.082, 0.239], ["O", 0.7596, 0.0577, 0.6281], ["O", 0.7253, 0.2602, 0.2211], ["O", 0.9811, 0.7402, 0.4387], ["Al", 0.804, 0.0546, 0.4897], ["O", 0.7364, 0.6896, 0.4866], ["O", 0.6123, 0.9504, 0.767], ["Al", 0.7752, 0.2382, 0.8664], ["Al", 0.9572, 0.8922, 0.1164], ["O", 0.1785, 0.2221, 0.1238], ["O", 0.4099, 0.3456, 0.7266], ["O", 0.8735, 0.5984, 0.2961], ["Si", 0.946, 0.8622, 0.3753], ["O", 0.855, 0.3303, 0.6161], ["O", 0.893, 0.6308, 0.0666], ["O", 0.0452, 0.2659, 0.6462], ["O", 0.2122, 0.3779, 0.3407], ["Al", 0.3143, 0.6742, 0.6529]]}, "structure_after_r2scan": {"lattice_angstrom": [[11.841, -0.109, -0.173], [-0.109, 11.63, -0.072], [-0.173, -0.072, 11.761]], "sites_fractional": [["O", 0.2796, 0.4517, 0.1191], ["O", 0.2073, 0.396, 0.5684], ["O", 0.4034, 0.4778, 0.4512], ["O", 0.6228, 0.4423, 0.308], ["Al", 0.5518, 0.4894, 0.4342], ["O", 0.4865, 0.7011, 0.9945], ["Al", 0.1962, 0.2443, 0.611], ["O", 0.7749, 0.0824, 0.8503], ["Al", 0.366, 0.2225, 0.7935], ["O", 0.5742, 0.8418, 0.5032], ["O", 0.6613, 0.7929, 0.3018], ["O", 0.5795, 0.5244, 0.8079], ["Al", 0.8288, 0.7758, 0.8744], ["O", 0.2647, 0.8719, 0.066], ["Al", 0.3575, 0.6599, 0.9438], ["O", 0.2421, 0.0655, 0.935], ["Al", 0.5775, 0.3313, 0.2112], ["Al", 0.3651, 0.4045, 0.5814], ["Al", 0.1577, 0.0599, 0.8079], ["Al", 0.4357, 0.8735, 0.529], ["Si", 0.618, 0.7274, 0.0152], ["O", 0.0183, 0.3808, 0.4419], ["Si", 0.9544, 0.3308, 0.7272], ["Al", 0.0629, 0.0829, 0.4149], ["O", 0.99, 0.0303, 0.111], ["Al", 0.3235, 0.1262, 0.4683], ["Si", 0.8104, 0.2993, 0.1188], ["O", 0.1496, 0.5735, 0.454], ["Al", 0.8657, 0.6254, 0.4521], ["O", 0.9881, 0.4647, 0.7524], ["O", 0.9376, 0.2698, 0.1385], ["Al", 0.2097, 0.2492, 0.2718], ["O", 0.6987, 0.7222, 0.9054], ["O", 0.3087, 0.7184, 0.814], ["O", 0.4153, 0.8645, 0.6798], ["O", 0.224, 0.1885, 0.747], ["Si", 0.9103, 0.5732, 0.7185], ["Al", 0.3778, 0.6264, 0.4046], ["O", 0.386, 0.9989, 0.4773], ["O", 0.5351, 0.6384, 0.4058], ["O", 0.1, 0.5755, 0.201], ["O", 0.3479, 0.2489, 0.5519], ["Si", 0.6965, 0.4647, 0.8144], ["Al", 0.1815, 0.8001, 0.7812], ["O", 0.0195, 0.064, 0.846], ["O", 0.777, 0.5165, 0.7031], ["O", 0.5013, 0.3705, 0.0978], ["O", 0.0827, 0.1696, 0.2975], ["O", 0.378, 0.0933, 0.0974], ["O", 0.3139, 0.6247, 0.271], ["O", 0.0653, 0.781, 0.12], ["Al", 0.2765, 0.1791, 0.0262], ["Si", 0.2317, 0.5692, 0.1724], ["O", 0.7457, 0.2565, 0.0081], ["O", 0.9358, 0.1353, 0.4738], ["O", 0.1721, 0.7182, 0.6486], ["O", 0.7136, 0.1433, 0.416], ["O", 0.602, 0.4201, 0.5524], ["O", 0.9115, 0.678, 0.8027], ["Si", 0.4667, 0.9618, 0.7759], ["Si", 0.6759, 0.1392, 0.2861], ["Al", 0.3808, 0.4082, 0.0234], ["Si", 0.169, 0.7789, 0.0341], ["O", 0.8021, 0.4724, 0.4488], ["Si", 0.7813, 0.5549, 0.0506], ["O", 0.1152, 0.7826, 0.9084], ["Al", 0.4398, 0.4911, 0.7828], ["O", 0.3794, 0.5569, 0.6624], ["O", 0.3225, 0.1593, 0.3172], ["O", 0.7081, 0.0297, 0.2161], ["O", 0.9125, 0.2737, 0.8379], ["O", 0.8426, 0.922, 0.4328], ["O", 0.8902, 0.875, 0.9784], ["O", 0.8242, 0.8961, 0.7782], ["O", 0.7747, 0.4905, 0.9277], ["O", 0.3444, 0.2791, 0.9405], ["Al", 0.3455, 0.973, 0.0011], ["Al", 0.0817, 0.6715, 0.5382], ["Al", 0.7715, 0.485, 0.2995], ["Al", 0.9027, 0.995, 0.885], ["O", 0.4355, 0.9242, 0.9019], ["O", 0.9159, 0.8144, 0.2436], ["O", 0.188, 0.9374, 0.7362], ["Al", 0.6198, 0.9019, 0.2122], ["Si", 0.632, 0.7486, 0.4242], ["O", 0.2432, 0.6567, 0.0501], ["Al", 0.0361, 0.1626, 0.1529], ["O", 0.0567, 0.9409, 0.3785], ["O", 0.4371, 0.097, 0.7637], ["Al", 0.9768, 0.6594, 0.1938], ["O", 0.6394, 0.8475, 0.078], ["O", 0.1737, 0.1331, 0.5047], ["O", 0.5442, 0.1903, 0.2662], ["Al", 0.9552, 0.2767, 0.5183], ["Si", 0.145, 0.4351, 0.4452], ["O", 0.7904, 0.4416, 0.1461], ["Al", 0.7436, 0.4217, 0.5764], ["O", 0.6679, 0.6146, 0.0897], ["O", 0.3566, 0.7355, 0.5092], ["Si", 0.7301, 0.9932, 0.7425], ["O", 0.9492, 0.6039, 0.5892], ["O", 0.6913, 0.3288, 0.7881], ["O", 0.4902, 0.9554, 0.2489], ["O", 0.3754, 0.5115, 0.9141], ["Al", 0.428, 0.0836, 0.2396], ["O", 0.7606, 0.052, 0.6271], ["O", 0.7269, 0.2627, 0.2252], ["O", 0.981, 0.7415, 0.4438], ["Al", 0.8048, 0.0524, 0.4898], ["O", 0.7393, 0.687, 0.4841], ["O", 0.6034, 0.9528, 0.7583], ["Al", 0.7746, 0.2344, 0.8674], ["Al", 0.9572, 0.8876, 0.1152], ["O", 0.1762, 0.2224, 0.122], ["O", 0.4051, 0.3543, 0.729], ["O", 0.8778, 0.5941, 0.2994], ["Si", 0.9455, 0.8603, 0.3747], ["O", 0.8539, 0.3252, 0.6168], ["O", 0.8936, 0.6297, 0.0689], ["O", 0.0445, 0.2664, 0.6464], ["O", 0.2102, 0.3794, 0.3408], ["Al", 0.3329, 0.7031, 0.6595]]}, "run_times": ["r²SCAN and HSE06 on the channel's crystal in our DFT code (4 atoms): 11 s on 16 vCPUs (Intel Xeon).", "melt and quench of the insulator on the channel with PET-MAD, 10 runs (304 atoms): 1,506 to 1,748 s each on 16 vCPUs (AMD EPYC).", "r²SCAN relaxation of the stack in our DFT code, 10 runs (394 atoms): 277 to 868 s each on 16 vCPUs (AMD EPYC, Intel Xeon).", "melt, quench and vibrations of the glass with PET-MAD, on its energy's gradient, 6 runs (122 atoms): 3,114 to 6,176 s each on 4 vCPUs (AMD EPYC, Intel Xeon).", "r²SCAN relaxation of the glass in our DFT code, 6 runs (122 atoms): 150 to 490 s each on 16 vCPUs (AMD EPYC, Intel Xeon).", "levels of the glass in our DFT code, once with HSE06 and twice with dielectric-dependent PBE0, 6 runs (122 atoms): 171 to 415 s each on 16 vCPUs (AMD EPYC, Intel Xeon)."]}